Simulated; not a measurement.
{"formula": "Cu2ZnZrS4", "space_group": "I-42m", "property": "piezoelectric response", "method": {"name": "r²SCAN, from the Berry phases and stresses of strained cells, the Born charges and the vibrations at Γ, at 0 K", "program": "dft", "known_error": "In our tests of r²SCAN on three crystals like wurtzite, d₃₃ was 2 to 20% from the measured one, and a soft crystal's coefficients, or those whose electrons' and atoms' parts largely cancel, can be much further off."}, "notes": ["The coefficients are the independent ones of one domain, in Voigt's notation, with x along a and y in the plane of a and b. e is for a held strain, and d for a free crystal. Both change sign in the inverted crystal.", "The remaining notes are on the crystal's structure and ground state.", "r²SCAN puts Cu's and Ag's filled d levels too high, so such a compound's gap is typically 0.6 to 1.1 eV too narrow, and can close."], "caution": "Some of these results are doubtful; see the notes after them.", "structure": {"cell": {"a": 5.475, "c": 10.6}, "sites": [["Cu", "4d", 0, 0.5, 0.25], ["Zn", "2a", 0, 0, 0], ["Zr", "2b", 0, 0, 0.5], ["S", "8i", 0.2421, 0.2421, 0.1317]], "relaxed_in": "r²SCAN", "starting_structure": "a calculated one from the Alexandria database"}, "values": {"largest_longitudinal_e_C_per_m2": 0.16, "largest_longitudinal_d_pC_per_N": 3.3, "largest_shear_d_pC_per_N": 6.1, "size_of_hydrostatic_d_pC_per_N": 0.0, "largest_longitudinal_g_mV_m_per_N": 33.3, "largest_thickness_coupling_k2_percent": 0.2, "largest_shear_thickness_coupling_k2_percent": 0.8, "largest_clamped_film_e31f_C_per_m2": 0.18, "largest_harvesting_figure_GPa": 0.31, "e_C_per_m2": {"e14": 0.13, "e36": 0.15}, "d_pC_per_N": {"d14": 6.1, "d36": 5.0}, "elastic_constants_GPa": {"C11": 98.4, "C12": 78.6, "C13": 68.4, "C33": 93.6, "C44": 21.3, "C66": 30.5}}, "ground_state": {"method": "r²SCAN", "program": "dft", "energy_above_hull_meV_per_atom": 68, "magnetic_order": "none"}, "notes_on_the_results": {"notes": ["The longitudinal e is largest in size along (x, y, z) = (0.58, 0.58, 0.58), at +0.16 C/m². Of that, −0.88 comes from the electrons with the atoms held, and +1.04 from the atoms' shifts.", "A plate's most nearly longitudinal thickness vibration has a coupling k² of up to 0.2%, with the plate's normal along (x, y, z) = (0.56, 0.56, 0.61). Along it, the static permittivity with the cell held is 11.1, and the stiffness against stretching is 112 GPa. A shear thickness vibration's k² is up to 0.8%, with the normal along (x, y, z) = (0.67, 0.00, 0.75). Its motion is along (x, y, z) = (0.00, 1.00, 0.00), with an e of 0.14 C/m² in size and a stiffness at zero field of 25.4 GPa. The static permittivity along that normal is 11.0.", "In a film that its substrate holds in the plane, the transverse coefficient e₃₁,f, which is the charge on its faces for a stretch in the plane, is up to 0.18 C/m² in size, with the film's normal along (x, y, z) = (0.56, 0.56, 0.61). With that normal, e₃₁,f is −0.18 C/m² for a stretch along (x, y, z) = (0.71, −0.71, 0.00), against −0.16 for one across that. Of the −0.18, +0.91 comes from the electrons with the atoms held, and −1.09 from the atoms' shifts. The harvesting figure e₃₁,f²/ε is up to 0.31 GPa, with the normal along (x, y, z) = (0.56, 0.56, 0.62), where the film's relative permittivity is 11.1.", "In size, the largest longitudinal d is 3.3 pC/N, along (x, y, z) = (0.58, 0.58, 0.58). The largest voltage coefficient g of a plate with electrodes on its faces, which is d over the free crystal's permittivity, both along its normal, is 33.3 mV m/N, along (x, y, z) = (0.57, 0.57, 0.59). The largest shear coefficient of any cut is 6.1 pC/N in size, with the field along a, and the shear in the plane normal to the field. The crystal isn't polar, so an equal pressure on all sides gives no polarisation.", "The electrons' and the atoms' parts largely cancel, so e and the figures that follow from it are rough."]}, "run_times": {"this_property": ["r²SCAN DFPT Γ-point phonons, permittivity and Born charges with their ground state (8 atoms, 147 k-points, further k-points of its own for the field's response): 47 s on 16 vCPUs (Intel Xeon).", "r²SCAN single point with Berry-phase polarisation, 5 runs (8 atoms, 6×6×6 k-mesh): 19 to 46 s each on 4 vCPUs (Intel Xeon), summing to 2.8 min.", "Together these used 24 vCPU-minutes."]}}